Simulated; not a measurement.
{"material": "amorphous SiO₂/largely crystalline HfO₂ with an oxide layer of 75% La and 25% Zr", "family": "dipole layers between amorphous silica and largely crystalline hafnia", "design": {"dopant": "La", "codopant": "Zr", "share": 25}, "added_cations_1e14_per_cm2": {"La": 5.44, "Zr": 1.81}, "method": "Learned potentials made this structure. NEP89 quenched the two films, and PET-MAD relaxed them, and then, with every mass set to 25 u, melted the middle of the stack at 5000 K, held it at 3200 K for 4.5 ps, cooled it to 1400 K in 9 ps and then to 100 K, and relaxed it. r²SCAN at 500 eV (PAW, Γ point, dipole correction) then relaxed it for up to 12 steps, towards 0.12 eV/Å. Atoms tagged 0 stayed where the potentials put them, and those tagged 2 moved as one body. The undoped stacks' and crystalline oxides' values were calculated beforehand in the DFT code, with the same PAW files. A threshold shift is the vacuum step of a blank, which is the same stack with a layer of HfO₂, less this stack's.", "check_against_measurements": "This method missed its check: for six elements, differences between mean shifts were 0.32 V off, where 0.25 was allowed and predicting no change gives 0.44. That supports a large change's direction, and not its size. The other quantities are unchecked. No measured shift was compared for Zr.", "limits": "There is no silicon channel, gate metal or fixed charge, and the layer was put at the interface by hand. The potentials have no explicit long-range electrostatics. PET-MAD's energies favour large dipoles more than r²SCAN's do, so it probably exaggerates differences between layers. The slab's free faces can set its gap. The melt's height is fixed by an assumed volume for each oxide, which the added thickness mostly repeats.", "note": "This is one small glass. Its step scatters from glass to glass by 0.6 to 1.2 V, depending on the layer, so only the mean of many is a prediction. A state's shares are as the DFT code divides it among the atoms, and another division would give other shares.", "zero_of_the_shifts": "The blank only adds HfO₂ to HfO₂, which should shift nothing, yet its vacuum step lies 0.26 ± 0.05 V from that of the stack with no layer, for an unknown cause. So the zero of these shifts is unsure by about that much, and those from the blank were mostly more negative than the measured ones.", "threshold_shift_of_all_cells_V": {"mean": -0.582, "standard_error": 0.071, "cells": 128, "mean_from_the_stack_with_no_layer": -0.317}, "r2SCAN": {"vacuum_step_hafnia_less_silica_eV": 0.401, "slab_gap_eV": 3.714, "highest_filled_state_shares": {"O": 0.94, "Si": 0.0, "Hf": 0.05, "La": 0.0, "Zr": 0.0}, "lowest_empty_state_shares": {"O": 0.67, "Si": 0.27, "Hf": 0.0, "La": 0.05, "Zr": 0.0}, "threshold_shift_V": -1.986, "largest_force_left_eV_per_angstrom": 0.431, "dopants": {"La": {"effective_coordination_number": 5.31, "oxygen_bond_angstrom": 2.423, "share_of_its_oxygens_on_Si": 0.37, "share_of_its_oxygens_on_Hf": 0.59}, "Zr": {"effective_coordination_number": 4.05, "oxygen_bond_angstrom": 2.004, "share_of_its_oxygens_on_Si": 0.25, "share_of_its_oxygens_on_Hf": 0.5}}, "Si_O_Si_bridges": 42, "oxygens_on_one_Si": 12, "O_O_bonds": 0}, "structure_from_the_learned_potentials": {"cell_angstrom": [10.5, 10.5, 29.0], "elements": "O O Si O O O O Si O O O Si O O O Si O Si Si O O O O O O O Si O Si Si O O O Si O O Si O Si O Si O O O O Si O O Si O Si O O O O Si O O Si O O Si Si O O Si Si O Si Si O O O Hf O Hf O Hf Hf Hf Hf Hf O O O O O Hf O O O O O O O Hf O Hf O Hf O Hf O O Hf O Hf O Hf O O O Hf O O O O Hf O O O O O Hf O Hf Hf O O O Hf O Hf O O O O Hf O Hf O O O O O O O O O O La La O La O La O O O O La Zr Zr La O", "tags": "011101100111100111110100110110010101000001100110000011000111101100001101111222121222221211121211222122211122121111222122121211211211111122222121111111111111111111111", "positions_angstrom": [[8.967, 6.445, 8.097], [3.863, 2.577, 16.152], [2.226, 3.987, 11.838], [4.96, 6.782, 9.684], [9.405, 0.626, 7.983], [9.574, 7.015, 12.023], [9.459, 4.981, 10.312], [9.169, 3.607, 6.228], [5.308, 5.463, 5.269], [1.163, 1.905, 16.399], [9.75, 9.445, 13.108], [8.717, 8.239, 12.658], [1.379, 9.807, 11.832], [7.286, 8.563, 7.861], [1.901, 3.538, 7.51], [6.069, 5.223, 16.675], [7.712, 0.415, 9.928], [2.039, 4.33, 8.901], [9.204, 0.024, 9.459], [2.88, 9.544, 9.706], [4.008, 9.13, 7.35], [3.604, 4.746, 9.032], [6.119, 5.39, 7.702], [0.86, 5.498, 8.77], [3.291, 1.173, 11.182], [7.665, 9.076, 11.726], [3.455, 10.267, 8.345], [7.864, 0.998, 12.684], [2.843, 10.11, 11.264], [6.698, 5.622, 6.15], [3.082, 10.198, 5.188], [10.069, 0.559, 10.726], [2.336, 0.606, 7.521], [0.039, 0.133, 12.241], [7.866, 4.524, 5.803], [2.293, 3.167, 13.201], [9.377, 0.523, 6.356], [7.292, 7.122, 5.794], [1.704, 3.716, 5.907], [3.676, 7.601, 5.054], [1.979, 0.696, 5.926], [6.312, 6.513, 17.658], [5.541, 7.164, 12.163], [3.804, 6.419, 7.234], [4.608, 0.813, 8.868], [5.314, 3.94, 11.72], [5.667, 0.404, 11.332], [8.884, 2.026, 5.904], [8.414, 7.812, 8.771], [9.402, 3.874, 7.813], [4.685, 5.792, 8.425], [0.396, 0.261, 5.779], [1.838, 3.497, 10.309], [3.768, 4.688, 11.792], [2.661, 4.949, 5.344], [9.754, 5.168, 8.718], [0.123, 4.007, 5.546], [1.154, 5.308, 11.971], [7.251, 0.143, 11.479], [6.366, 5.012, 11.076], [7.516, 7.187, 10.035], [7.172, 8.71, 6.227], [9.947, 5.42, 11.816], [5.163, 2.876, 10.481], [8.358, 9.813, 5.858], [4.127, 9.036, 5.733], [3.829, 6.07, 5.651], [2.122, 2.226, 5.35], [6.202, 6.618, 10.794], [4.749, 1.345, 10.403], [5.762, 9.239, 5.561], [9.476, 8.898, 9.305], [10.369, 4.018, 15.846], [0.394, 3.159, 17.842], [5.596, 9.398, 18.382], [3.851, 9.418, 22.411], [0.35, 5.537, 23.891], [2.098, 1.582, 23.514], [3.731, 8.578, 18.354], [7.347, 4.174, 22.421], [9.111, 5.729, 19.842], [2.1, 6.834, 23.519], [9.089, 5.585, 21.94], [7.351, 7.982, 23.946], [9.087, 0.334, 21.928], [0.349, 7.98, 23.942], [3.759, 9.683, 20.293], [0.349, 4.171, 22.416], [7.331, 9.561, 20.308], [2.153, 10.079, 14.771], [9.809, 1.826, 18.685], [5.602, 8.304, 22.13], [3.849, 8.464, 16.329], [2.098, 5.584, 21.936], [7.384, 6.94, 19.868], [7.393, 8.304, 18.355], [7.347, 2.729, 23.944], [7.349, 9.42, 22.411], [9.096, 3.058, 22.128], [9.399, 5.725, 16.32], [9.098, 8.304, 22.127], [0.348, 9.419, 22.413], [7.344, 0.287, 23.886], [4.191, 6.955, 19.384], [1.901, 8.162, 15.663], [0.366, 10.007, 20.189], [9.095, 1.584, 23.514], [5.597, 3.058, 22.13], [2.205, 0.59, 19.827], [5.6, 5.586, 21.938], [5.797, 10.346, 14.5], [4.164, 1.39, 19.076], [0.22, 8.668, 18.436], [7.136, 1.567, 19.606], [3.85, 0.284, 23.884], [2.101, 3.055, 22.125], [0.349, 2.728, 23.937], [8.847, 0.591, 19.826], [5.596, 0.335, 21.926], [3.85, 7.979, 23.942], [9.142, 7.232, 17.708], [2.099, 8.305, 22.127], [0.221, 9.23, 16.317], [5.601, 6.833, 23.524], [5.545, 4.214, 17.888], [3.762, 3.095, 18.11], [5.597, 1.58, 23.514], [1.879, 7.478, 17.697], [4.053, 4.305, 20.074], [0.341, 0.287, 23.884], [5.685, 0.312, 19.853], [2.07, 9.865, 18.29], [5.768, 5.526, 19.679], [8.931, 9.689, 18.375], [2.22, 4.41, 17.56], [0.229, 4.438, 20.315], [7.346, 5.538, 23.902], [9.098, 6.835, 23.523], [3.846, 2.727, 23.944], [3.849, 4.171, 22.418], [2.096, 0.332, 21.931], [0.57, 6.54, 15.444], [3.849, 5.537, 23.893], [0.104, 7.199, 19.839], [9.565, 4.762, 18.081], [3.769, 9.267, 12.242], [7.498, 4.9, 15.885], [8.802, 0.984, 15.392], [4.918, 5.525, 15.587], [1.926, 2.413, 19.066], [8.128, 2.936, 14.004], [3.903, 1.201, 14.355], [5.76, 3.245, 13.083], [2.148, 4.63, 15.218], [9.278, 4.505, 12.918], [3.139, 7.151, 11.887], [0.226, 1.272, 13.336], [7.909, 7.929, 14.009], [7.399, 4.461, 20.292], [7.13, 8.764, 16.332], [5.326, 7.672, 14.728], [0.394, 0.532, 15.341], [7.66, 9.918, 14.9], [2.061, 5.792, 19.592], [2.92, 7.05, 14.145]]}, "structure_after_r2SCAN": {"cell_angstrom": [10.5, 10.5, 29.0], "elements": "O O Si O O O O Si O O O Si O O O Si O Si Si O O O O O O O Si O Si Si O O O Si O O Si O Si O Si O O O O Si O O Si O Si O O O O Si O O Si O O Si Si O O Si Si O Si Si O O O Hf O Hf O Hf Hf Hf Hf Hf O O O O O Hf O O O O O O O Hf O Hf O Hf O Hf O O Hf O Hf O Hf O O O Hf O O O O Hf O O O O O Hf O Hf Hf O O O Hf O Hf O O O O Hf O Hf O O O O O O O O O O La La O La O La O O O O La Zr Zr La O", "tags": "011101100111100111110100110110010101000001100110000011000111101100001101111222121222221211121211222122211122121111222122121211211211111122222121111111111111111111111", "positions_angstrom": [[8.967, 6.445, 8.097], [3.852, 3.12, 15.876], [2.23, 4.038, 11.737], [4.98, 6.85, 9.602], [9.405, 0.626, 7.983], [9.754, 7.198, 11.759], [9.435, 4.982, 10.284], [9.169, 3.607, 6.228], [5.308, 5.463, 5.269], [1.169, 2.599, 16.036], [9.777, 9.547, 12.994], [8.871, 8.194, 12.706], [1.432, 9.891, 11.82], [7.286, 8.563, 7.861], [1.901, 3.538, 7.51], [5.907, 5.609, 16.193], [7.78, 0.041, 9.958], [2.036, 4.336, 8.886], [9.284, -0.076, 9.418], [2.881, 9.58, 9.717], [4.008, 9.13, 7.35], [3.599, 4.756, 9.008], [6.119, 5.39, 7.702], [0.86, 5.498, 8.77], [3.343, 1.258, 11.152], [7.519, 9.094, 12.196], [3.455, 10.267, 8.345], [8.022, 1.097, 12.495], [2.9, 10.201, 11.278], [6.698, 5.622, 6.15], [3.082, 10.198, 5.188], [10.177, 0.574, 10.579], [2.336, 0.606, 7.521], [0.076, 0.24, 12.136], [7.866, 4.524, 5.803], [2.295, 3.247, 13.092], [9.377, 0.523, 6.356], [7.292, 7.122, 5.794], [1.704, 3.716, 5.907], [3.676, 7.601, 5.054], [1.979, 0.696, 5.926], [6.242, 6.996, 17.002], [5.487, 7.226, 12.068], [3.804, 6.419, 7.234], [4.608, 0.813, 8.868], [5.282, 4.026, 11.596], [5.74, 0.487, 11.264], [8.884, 2.026, 5.904], [8.414, 7.812, 8.771], [9.402, 3.874, 7.813], [4.685, 5.792, 8.425], [0.396, 0.261, 5.779], [1.828, 3.47, 10.25], [3.748, 4.763, 11.644], [2.661, 4.949, 5.344], [9.754, 5.168, 8.718], [0.123, 4.007, 5.546], [1.164, 5.354, 11.852], [7.278, 0.112, 11.502], [6.355, 5.084, 10.969], [7.529, 7.326, 10.084], [7.172, 8.71, 6.227], [9.976, 5.555, 11.719], [5.192, 2.942, 10.364], [8.358, 9.813, 5.858], [4.127, 9.036, 5.733], [3.829, 6.07, 5.651], [2.122, 2.226, 5.35], [6.19, 6.69, 10.747], [4.79, 1.404, 10.368], [5.762, 9.239, 5.561], [9.6, 8.825, 9.176], [10.137, 4.49, 15.484], [0.171, 3.792, 17.562], [5.491, 9.947, 17.784], [3.727, 9.895, 21.866], [0.226, 6.014, 23.346], [1.974, 2.058, 22.969], [3.632, 9.11, 17.854], [7.222, 4.651, 21.876], [8.959, 6.252, 19.275], [1.975, 7.31, 22.974], [8.965, 6.061, 21.394], [7.227, 8.458, 23.401], [8.963, 0.81, 21.383], [0.225, 8.456, 23.397], [3.636, 10.135, 19.742], [0.225, 4.648, 21.871], [7.201, 10.043, 19.763], [2.128, 10.562, 14.51], [9.725, 2.211, 18.084], [5.478, 8.78, 21.585], [3.769, 8.935, 15.835], [1.974, 6.06, 21.391], [7.219, 7.429, 19.312], [7.255, 8.781, 17.791], [7.222, 3.206, 23.399], [7.224, 9.897, 21.866], [8.971, 3.534, 21.582], [9.195, 6.281, 15.749], [8.974, 8.78, 21.582], [0.224, 9.896, 21.868], [7.219, 0.764, 23.34], [4.142, 7.473, 18.832], [1.807, 8.592, 15.238], [0.239, 10.466, 19.647], [8.97, 2.06, 22.968], [5.473, 3.534, 21.585], [2.072, 1.074, 19.298], [5.476, 6.062, 21.392], [6.025, 10.951, 14.211], [4.018, 1.89, 18.669], [0.084, 9.146, 17.941], [7.033, 2.052, 19.05], [3.726, 0.761, 23.339], [1.976, 3.531, 21.58], [0.225, 3.204, 23.392], [8.723, 1.055, 19.277], [5.472, 0.811, 21.381], [3.725, 8.455, 23.396], [9.045, 7.704, 17.253], [1.975, 8.781, 21.582], [0.093, 9.66, 15.856], [5.476, 7.31, 22.979], [5.392, 4.721, 17.483], [3.582, 3.63, 17.803], [5.473, 2.056, 22.969], [1.809, 8.02, 17.272], [3.901, 4.816, 19.614], [0.217, 0.763, 23.339], [5.585, 0.811, 19.306], [1.961, 10.444, 17.689], [5.652, 6.017, 19.195], [8.79, 10.156, 17.836], [2.06, 4.956, 17.222], [0.095, 4.889, 19.643], [7.222, 6.014, 23.356], [8.974, 7.311, 22.978], [3.722, 3.203, 23.398], [3.725, 4.647, 21.873], [1.972, 0.808, 21.386], [0.495, 6.957, 15.126], [3.725, 6.013, 23.348], [-0.02, 7.693, 19.358], [9.167, 5.229, 17.576], [3.868, 9.359, 12.199], [7.288, 5.135, 15.432], [8.818, 1.407, 15.171], [4.752, 5.925, 15.117], [1.771, 2.918, 18.691], [8.012, 3.295, 13.99], [4.017, 1.622, 14.255], [5.677, 3.337, 12.968], [1.966, 4.965, 14.919], [9.214, 4.815, 12.863], [3.081, 7.265, 11.676], [0.21, 1.474, 13.104], [8.368, 7.544, 14.067], [7.269, 4.951, 19.779], [7.11, 9.133, 15.764], [5.33, 8.098, 14.408], [0.47, 1.075, 15.151], [7.862, 10.348, 14.462], [1.972, 6.401, 19.116], [2.731, 7.359, 13.793]]}, "run_times": ["melt and quench of 2 cells with the learned potential PET-MAD, 64 runs (165 atoms): 2,070 to 5,464 s each on 4 vCPUs (AMD EPYC, Intel Xeon).", "r²SCAN relaxation, 128 runs (165 atoms): 116 to 907 s each on 16 vCPUs (AMD EPYC, Intel Xeon).", "HSE06 single point, 4 runs (165 atoms): 551 to 879 s each on 16 vCPUs (AMD EPYC, Intel Xeon)."]}